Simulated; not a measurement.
{"formula": "Zn4SiS6", "space_group": "Cc", "property": "piezoelectric response", "method": {"name": "r²SCAN, from the Berry phases and stresses of strained cells, the Born charges and the vibrations at Γ, at 0 K", "program": "dft", "known_error": "In our tests of r²SCAN on three crystals like wurtzite, d₃₃ was 2 to 20% from the measured one, and a soft crystal's coefficients, or those whose electrons' and atoms' parts largely cancel, can be much further off."}, "notes": ["The coefficients are the independent ones of one domain, in Voigt's notation, with x along a and y in the plane of a and b. e is for a held strain, and d for a free crystal. Both change sign in the inverted crystal.", "The remaining notes are on the crystal's structure and ground state.", "The gap in r²SCAN is typically 20 to 30% too narrow, by our tests."], "structure": {"cell": {"a": 11.678, "b": 6.756, "c": 11.667, "beta": 109.53}, "sites": [["Zn", "4a", 0, 0.0702, 0], ["Zn", "4a", 0.1411, 0.283, 0.3446], ["Zn", "4a", 0.3298, 0.3998, 0.6945], ["Zn", "4a", 0.3453, 0.1044, 0.0024], ["Si", "4a", 0.0763, 0.232, 0.7571], ["S", "4a", 0.1334, 0.487, 0.688], ["S", "4a", 0.1407, 0.0246, 0.1996], ["S", "4a", 0.1461, 0.252, 0.9468], ["S", "4a", 0.3281, 0.2462, 0.5088], ["S", "4a", 0.3863, 0.2581, 0.1949], ["S", "4a", 0.4537, 0.2734, 0.8856]], "relaxed_in": "r²SCAN", "starting_structure": "a guess, made by putting other elements into another crystal's structure, and relaxing or resizing it with learned potentials"}, "values": {"largest_longitudinal_e_C_per_m2": 0.18, "largest_longitudinal_d_pC_per_N": 2.2, "largest_shear_d_pC_per_N": 3.7, "size_of_hydrostatic_d_pC_per_N": 0.4, "largest_longitudinal_g_mV_m_per_N": 24.6, "largest_thickness_coupling_k2_percent": 0.3, "largest_shear_thickness_coupling_k2_percent": 0.6, "largest_clamped_film_e31f_C_per_m2": 0.15, "largest_harvesting_figure_GPa": 0.25, "e_C_per_m2": {"e11": -0.13, "e12": -0.01, "e13": 0.07, "e15": -0.05, "e24": -0.09, "e26": 0.1, "e31": -0.05, "e32": -0.1, "e33": 0.17, "e35": 0.03}, "d_pC_per_N": {"d11": -1.5, "d12": 0.1, "d13": 1.0, "d15": -1.5, "d24": -2.3, "d26": 2.7, "d31": -0.6, "d32": -1.3, "d33": 2.0, "d35": 0.6}, "elastic_constants_GPa": {"C11": 109, "C12": 35.5, "C13": 28.6, "C22": 103, "C23": 29.5, "C33": 110, "C44": 33.8, "C55": 33.7, "C66": 35.1, "C15": 1.4, "C25": -3.0, "C35": 4.5, "C46": -2.9}}, "ground_state": {"method": "r²SCAN", "program": "dft", "energy_above_hull_meV_per_atom": 70, "magnetic_order": "none"}, "notes_on_the_results": {"notes": ["The longitudinal e is largest in size along (x, y, z) = (0.14, 0.00, 0.99), at +0.18 C/m². Of that, −0.37 comes from the electrons with the atoms held, and +0.55 from the atoms' shifts.", "A plate's most nearly longitudinal thickness vibration has a coupling k² of up to 0.3%, with the plate's normal along (x, y, z) = (0.13, 0.00, 0.99). Along it, the static permittivity with the cell held is 9.9, and the stiffness against stretching is 112 GPa. A shear thickness vibration's k² is up to 0.6%, with the normal along (x, y, z) = (0.68, 0.00, 0.73). Its motion is along (x, y, z) = (0.75, 0.00, −0.66), with an e of 0.15 C/m² in size and a stiffness at zero field of 40.2 GPa. The static permittivity along that normal is 10.2.", "In a film that its substrate holds in the plane, the transverse coefficient e₃₁,f, which is the charge on its faces for a stretch in the plane, is up to 0.15 C/m² in size, with the film's normal along (x, y, z) = (0.16, 0.00, 0.99). With that normal, e₃₁,f is −0.15 C/m² for a stretch along (x, y, z) = (0.00, 1.00, 0.00), against −0.12 for one across that. Of the −0.15, +0.26 comes from the electrons with the atoms held, and −0.41 from the atoms' shifts. The harvesting figure e₃₁,f²/ε is up to 0.25 GPa, with the normal along (x, y, z) = (0.15, 0.00, 0.99), where the film's relative permittivity is 10.0.", "In size, the largest longitudinal d is 2.2 pC/N, along (x, y, z) = (0.14, 0.00, 0.99). The largest voltage coefficient g of a plate with electrodes on its faces, which is d over the free crystal's permittivity, both along its normal, is 24.6 mV m/N, along (x, y, z) = (0.14, 0.00, 0.99). The largest shear coefficient of any cut is 3.7 pC/N in size, with the field along (x, y, z) = (0.55, 0.68, 0.47), and the shear in the plane normal to the field. The hydrostatic coefficient, which is the polarisation that an equal pressure on all sides gives, is 0.4 pC/N in size."]}, "run_times": {"this_property": ["r²SCAN DFPT Γ-point phonons, permittivity and Born charges with their ground state (22 atoms, 32 k-points, further k-points of its own for the field's response): 1.8 min on 16 vCPUs (AMD EPYC).", "r²SCAN single point with Berry-phase polarisation, 9 runs (22 atoms, 4×4×4 k-mesh): 8 to 26 s each on 16 vCPUs, summing to 1.9 min.", "Together these used 60 vCPU-minutes."]}}